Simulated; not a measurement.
{"formula": "Ti2Si2O7", "space_group": "C2/m", "property": "altermagnetism and spin splitting", "method": {"name": "r²SCAN+U (U = 1.4 eV on Ti)", "program": "dft", "known_error": "Its classing of a given order agreed with a second analysis for all 137 antiferromagnets in our tests, so it is as sure as the calculated order and structure."}, "notes": ["The remaining notes are on the crystal's structure and ground state.", "r²SCAN+U can choose the wrong magnetic order, or give one to a crystal that really has none.", "A U can give moments to a compound with one d electron that really has none, as it does the metal SrVO₃, and VO₂, whose ions really pair."], "values": {"is_altermagnet": false, "largest_spin_moment_within_a_sphere_μB": 0.73}, "structure": {"cell": {"a": 6.401, "b": 8.435, "c": 4.606, "beta": 101.97}, "sites": [["Ti", "4g", 0, 0.3106, 0], ["Si", "4i", 0.2282, 0, 0.4067], ["O", "2c", 0, 0, 0.5], ["O", "4i", 0.3957, 0, 0.7249], ["O", "8j", 0.2397, 0.1589, 0.2075]], "relaxed_in": "r²SCAN+U (U = 1.4 eV on Ti)", "starting_structure": "a calculated one from the Open Quantum Materials Database"}, "ground_state": {"method": "r²SCAN+U", "program": "dft", "energy_above_hull_meV_per_atom": 3, "magnetic_order": "antiferromagnetic"}, "notes_on_the_results": {"notes": ["In the calculated order, spins are opposed in all of the Ti–Ti pairs at 3.19 Å and in all at 3.36 Å. The real crystal's pattern can be another.", "It isn't an altermagnet, since an inversion takes one spin's atoms to the other's, which makes the two spins' bands the same at every k-point. None of the orders that were searched is one."]}}